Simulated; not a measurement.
{"material": "Ir(111) on CaF₂(110) (fluorite structure)", "family": "metal films on oxides and halides", "design": {"metal": "Ir(111)", "substrate": "CaF2(110)"}, "interface": "Ir(111) on CaF₂(110) (fluorite structure)", "metal_structure": "fcc", "model": "A clean film on a clean face, at 0 K. It is strained to a common cell with at least six of its atoms to a layer, and never to a smaller one or a multiple of that, even where the two lattices match, so it usually meets the face at many different sites. The work of adhesion is the work to part them, or twice the metal's surface energy if that is less. The contact angle follows from it by the Young–Dupré equation.", "method": "r²SCAN+rVV10 with PAW at 450 eV, in the DFT code. The learned potential PET-MAD searched for the face's reconstruction and the film's placing, and DFT relaxed the lowest that it found, with the ceramic's lower half held and the film's outer layers rigid. There is no dipole correction. Each material's crystal and surface energy, and an insulator's band edges, were calculated once beforehand, and aren't among this design's timed runs.", "check_against_measurements": {"summary": "The work of adhesion was compared with published wetting, mostly read at second hand (Harding 1970, Ogino 1973, Li 1992, Gladkikh 2015, and others). Nearly all is of liquid drops, whose works were divided by 0.78, the median ratio of the liquids' measured tensions to the calculated surface energies. On 46 pairs, changes were 0.73 J/m² off, against 0.84 for predicting none, but changes of substrate alone were no better than predicting none, and Fe, Co and Ni on silica came out about 1 J/m² too low. So the least change is supported only for a change of metal. A single contact angle, fitted to all pairs, does better, at 0.60. Pairs that reacted in the laboratory were left out, though some are allowed here, such as Ti on MgO. The angle was not scored, and the height and the barrier are unchecked. Three pairs that were found later, on Y₂O₃ and BaTiO₃, were missed by 0.4 to 0.6 J/m², and leave those figures nearly as they are. Only 16 of the listed crystals were compared, so the rest are unchecked, as are films of Sb, Bi and compounds.", "properties": {"work of adhesion": {"bar": "missed, with an error in a change of 0.73 J/m² where at most 0.45 was allowed, and 73% of signs right where 80% were needed", "least_change_taken_as_resolved": "0.8 J/m²"}}, "failed": {"a work of adhesion's change between two substrates": "an error in a change of 0.68 J/m², against a bar of 0.45 and 0.60 for predicting no change"}}, "work_of_adhesion_J_per_m2": 0.55, "work_to_part_J_per_m2": 0.55, "work_to_part_before_sides_relax_J_per_m2": 0.65, "work_to_part_by_PET_MAD_J_per_m2": 0.36, "contact_angle_degrees": 144, "metal_surface_energy_J_per_m2": 2.91, "ceramic_surface_energy_mean_of_both_faces_J_per_m2": 0.86, "first_layer_above_highest_ceramic_atom_angstrom": 2.27, "first_layer_to_nearest_ceramic_atom": {"Ir–F": {"least_angstrom": 2.18, "mean_angstrom": 3.22}, "Ir–Ca": {"least_angstrom": 3.04, "mean_angstrom": 3.61}}, "area_angstrom2": 103.7, "film_principal_strains": [0.0194, -0.0012], "angle_as_laid_between_film_shortest_in_plane_bond_and_face_shortest_repeat_degrees": 29.5, "k_mesh": [5, 2, 1], "electron_barrier_with_HSE06_edges_eV": 5.25, "ceramic_HSE06_gap_on_its_mesh_eV": 9.53, "barrier_range_over_the_middle_atoms_eV": 0.84, "barrier_definition": "The bulk's HSE06 conduction edge, lined up on the electrostatic potential at the slab's middle atoms, less the slab's r²SCAN+rVV10 Fermi level. The range is the span of those atoms' line-ups. That span is between single sites of a thin, relaxed slab, and isn't the mean's error. In 101 test designs the innermost atoms alone moved the mean by at most about 0.25 eV.", "bulk_HSE06_and_r2SCAN_edges_seconds_on_16_CPUs": 4, "structure_relaxed_by_PET_MAD": {"cell_angstrom": [[0.0, 5.416, 0.0], [-19.149, 0.0, 0.0], [0.0, 0.0, 28.248]], "elements": ["F", "F", "F", "F", "F", "F", "F", "F", "F", "F", "Ca", "Ca", "Ca", "Ca", "Ca", "F", "F", "F", "F", "F", "F", "F", "F", "F", "F", "Ca", "Ca", "Ca", "Ca", "Ca", "F", "F", "F", "F", "F", "F", "F", "F", "F", "F", "Ca", "Ca", "Ca", "Ca", "Ca", "F", "F", "F", "F", "F", "F", "F", "F", "F", "F", "Ca", "Ca", "Ca", "Ca", "Ca", "F", "F", "F", "F", "F", "F", "F", "F", "F", "F", "Ca", "Ca", "Ca", "Ca", "Ca", "Ir", "Ir", "Ir", "Ir", "Ir", "Ir", "Ir", "Ir", "Ir", "Ir", "Ir", "Ir", "Ir", "Ir", "Ir", "Ir", "Ir", "Ir", "Ir", "Ir", "Ir", "Ir", "Ir", "Ir", "Ir", "Ir", "Ir", "Ir", "Ir", "Ir", "Ir", "Ir", "Ir", "Ir", "Ir", "Ir", "Ir", "Ir", "Ir", "Ir", "Ir", "Ir", "Ir", "Ir", "Ir", "Ir", "Ir", "Ir", "Ir", "Ir", "Ir", "Ir", "Ir", "Ir", "Ir", "Ir", "Ir", "Ir", "Ir", "Ir", "Ir", "Ir", "Ir", "Ir"], "positions_angstrom": [[-13.404, 4.127, 5.501], [-9.575, 4.127, 5.501], [-5.745, 4.127, 5.501], [-1.915, 4.127, 5.501], [-17.234, 4.127, 5.501], [-13.404, 1.294, 5.5], [-9.575, 1.294, 5.5], [-5.745, 1.294, 5.5], [-1.915, 1.294, 5.5], [-17.234, 1.294, 5.5], [-15.319, 0.002, 5.657], [-11.49, 0.002, 5.657], [-7.66, 0.002, 5.657], [-3.83, 0.002, 5.657], [-0.0, 0.002, 5.657], [-15.319, 1.362, 7.443], [-11.49, 1.362, 7.443], [-7.66, 1.362, 7.443], [-3.83, 1.362, 7.443], [-0.0, 1.362, 7.443], [-15.319, 4.058, 7.443], [-11.49, 4.058, 7.443], [-7.66, 4.058, 7.443], [-3.83, 4.058, 7.443], [-0.0, 4.058, 7.443], [-13.404, 2.71, 7.361], [-9.574, 2.71, 7.361], [-5.745, 2.71, 7.361], [-1.915, 2.71, 7.361], [-17.234, 2.71, 7.361], [-13.404, 4.062, 9.341], [-9.574, 4.062, 9.341], [-5.745, 4.062, 9.341], [-1.915, 4.062, 9.341], [-17.234, 4.062, 9.341], [-13.404, 1.354, 9.341], [-9.574, 1.354, 9.341], [-5.745, 1.354, 9.341], [-1.915, 1.354, 9.341], [-17.234, 1.354, 9.341], [-15.319, 0.0, 9.342], [-11.489, 0.0, 9.342], [-7.66, 0.0, 9.342], [-3.83, 0.0, 9.342], [0.0, 0.0, 9.342], [-15.439, 1.338, 11.394], [-11.493, 1.339, 11.264], [-7.659, 1.347, 11.256], [-3.832, 1.338, 11.254], [0.116, 1.334, 11.364], [-15.288, 4.05, 11.265], [-11.503, 4.041, 11.262], [-7.66, 4.049, 11.25], [-3.824, 4.039, 11.248], [-0.021, 4.044, 11.252], [-13.383, 2.68, 11.334], [-9.565, 2.697, 11.312], [-5.75, 2.696, 11.306], [-1.937, 2.678, 11.32], [-17.241, 2.775, 11.246], [-13.371, 4.05, 13.26], [-9.562, 4.078, 13.206], [-5.746, 4.073, 13.197], [-1.944, 4.042, 13.209], [-17.228, 4.123, 13.16], [-13.39, 1.265, 13.214], [-9.568, 1.287, 13.197], [-5.742, 1.284, 13.193], [-1.926, 1.254, 13.172], [-17.348, 1.274, 13.905], [-15.251, -0.08, 13.154], [-11.453, -0.027, 13.093], [-7.649, -0.015, 13.072], [-3.858, -0.029, 13.079], [-0.072, -0.08, 13.139], [-3.102, 1.472, 16.199], [-19.9, 0.116, 16.234], [-7.9, 1.473, 16.214], [-5.521, 0.115, 16.199], [-3.097, 4.166, 16.204], [-19.885, 2.827, 16.191], [-12.691, 1.466, 16.186], [-10.28, 0.115, 16.209], [-7.9, 4.169, 16.219], [-5.51, 2.822, 16.185], [-17.472, 1.46, 16.069], [-15.058, 0.109, 16.244], [-12.695, 4.168, 16.185], [-10.288, 2.822, 16.186], [-17.454, 4.16, 16.183], [-15.066, 2.828, 16.199], [-3.922, 2.821, 18.364], [-20.673, 1.474, 18.388], [-8.713, 2.822, 18.385], [-6.313, 1.474, 18.364], [-3.918, 0.114, 18.359], [-20.666, 4.172, 18.388], [-13.498, 2.82, 18.378], [-11.107, 1.474, 18.348], [-8.701, 0.115, 18.383], [-6.312, 4.176, 18.363], [-18.271, 2.803, 18.321], [-15.903, 1.474, 18.358], [-13.486, 0.115, 18.382], [-11.106, 4.177, 18.348], [-18.274, 0.112, 18.338], [-15.888, 4.174, 18.377], [-4.729, 4.178, 20.534], [-2.336, 2.824, 20.534], [-9.517, 4.178, 20.534], [-7.123, 2.824, 20.534], [-4.729, 1.47, 20.534], [-2.336, 0.116, 20.534], [-14.304, 4.178, 20.534], [-11.91, 2.824, 20.534], [-9.517, 1.47, 20.534], [-7.123, 0.116, 20.534], [-19.091, 4.178, 20.534], [-16.697, 2.824, 20.534], [-14.304, 1.47, 20.534], [-11.91, 0.116, 20.534], [-19.091, 1.47, 20.534], [-16.697, 0.116, 20.534], [-3.134, 1.47, 22.748], [-19.889, 0.116, 22.748], [-7.921, 1.47, 22.748], [-5.527, 0.116, 22.748], [-3.134, 4.178, 22.748], [-19.889, 2.824, 22.748], [-12.708, 1.47, 22.748], [-10.314, 0.116, 22.748], [-7.921, 4.178, 22.748], [-5.527, 2.824, 22.748], [-17.495, 1.47, 22.748], [-15.102, 0.116, 22.748], [-12.708, 4.178, 22.748], [-10.314, 2.824, 22.748], [-17.495, 4.178, 22.748], [-15.102, 2.824, 22.748]]}, "structure_relaxed_by_DFT": {"cell_angstrom": [[0.0, 5.416, 0.0], [-19.149, 0.0, 0.0], [0.0, 0.0, 28.248]], "elements": ["F", "F", "F", "F", "F", "F", "F", "F", "F", "F", "Ca", "Ca", "Ca", "Ca", "Ca", "F", "F", "F", "F", "F", "F", "F", "F", "F", "F", "Ca", "Ca", "Ca", "Ca", "Ca", "F", "F", "F", "F", "F", "F", "F", "F", "F", "F", "Ca", "Ca", "Ca", "Ca", "Ca", "F", "F", "F", "F", "F", "F", "F", "F", "F", "F", "Ca", "Ca", "Ca", "Ca", "Ca", "F", "F", "F", "F", "F", "F", "F", "F", "F", "F", "Ca", "Ca", "Ca", "Ca", "Ca", "Ir", "Ir", "Ir", "Ir", "Ir", "Ir", "Ir", "Ir", "Ir", "Ir", "Ir", "Ir", "Ir", "Ir", "Ir", "Ir", "Ir", "Ir", "Ir", "Ir", "Ir", "Ir", "Ir", "Ir", "Ir", "Ir", "Ir", "Ir", "Ir", "Ir", "Ir", "Ir", "Ir", "Ir", "Ir", "Ir", "Ir", "Ir", "Ir", "Ir", "Ir", "Ir", "Ir", "Ir", "Ir", "Ir", "Ir", "Ir", "Ir", "Ir", "Ir", "Ir", "Ir", "Ir", "Ir", "Ir", "Ir", "Ir", "Ir", "Ir", "Ir", "Ir", "Ir", "Ir"], "positions_angstrom": [[-13.404, 4.127, 5.501], [-9.575, 4.127, 5.501], [-5.745, 4.127, 5.501], [-1.915, 4.127, 5.501], [-17.234, 4.127, 5.501], [-13.404, 1.294, 5.5], [-9.575, 1.294, 5.5], [-5.745, 1.294, 5.5], [-1.915, 1.294, 5.5], [-17.234, 1.294, 5.5], [-15.319, 0.002, 5.657], [-11.49, 0.002, 5.657], [-7.66, 0.002, 5.657], [-3.83, 0.002, 5.657], [-0.0, 0.002, 5.657], [-15.319, 1.362, 7.443], [-11.49, 1.362, 7.443], [-7.66, 1.362, 7.443], [-3.83, 1.362, 7.443], [-0.0, 1.362, 7.443], [-15.319, 4.058, 7.443], [-11.49, 4.058, 7.443], [-7.66, 4.058, 7.443], [-3.83, 4.058, 7.443], [-0.0, 4.058, 7.443], [-13.404, 2.71, 7.361], [-9.574, 2.71, 7.361], [-5.745, 2.71, 7.361], [-1.915, 2.71, 7.361], [-17.234, 2.71, 7.361], [-13.404, 4.062, 9.341], [-9.574, 4.062, 9.341], [-5.745, 4.062, 9.341], [-1.915, 4.062, 9.341], [-17.234, 4.062, 9.341], [-13.404, 1.354, 9.341], [-9.574, 1.354, 9.341], [-5.745, 1.354, 9.341], [-1.915, 1.354, 9.341], [-17.234, 1.354, 9.341], [-15.319, 0.0, 9.342], [-11.489, 0.0, 9.342], [-7.66, 0.0, 9.342], [-3.83, 0.0, 9.342], [0.0, 0.0, 9.342], [-15.438, 1.355, 11.371], [-11.491, 1.35, 11.228], [-7.656, 1.347, 11.234], [-3.838, 1.347, 11.227], [0.116, 1.35, 11.336], [-15.289, 4.061, 11.255], [-11.5, 4.044, 11.228], [-7.655, 4.046, 11.228], [-3.83, 4.041, 11.224], [-0.019, 4.057, 11.24], [-13.381, 2.695, 11.321], [-9.562, 2.696, 11.298], [-5.752, 2.694, 11.304], [-1.936, 2.692, 11.308], [-17.241, 2.785, 11.265], [-13.358, 4.08, 13.204], [-9.573, 4.083, 13.143], [-5.746, 4.073, 13.167], [-1.949, 4.069, 13.161], [-17.232, 4.191, 13.123], [-13.364, 1.284, 13.163], [-9.566, 1.284, 13.14], [-5.747, 1.273, 13.16], [-1.944, 1.272, 13.116], [-17.375, 1.344, 13.862], [-15.236, -0.047, 13.131], [-11.446, -0.015, 13.04], [-7.658, -0.022, 13.043], [-3.859, -0.024, 13.037], [-0.083, -0.042, 13.11], [-3.101, 1.46, 16.131], [-19.888, 0.098, 16.16], [-7.902, 1.464, 16.146], [-5.507, 0.109, 16.131], [-3.098, 4.162, 16.133], [-19.891, 2.811, 16.134], [-12.69, 1.455, 16.119], [-10.274, 0.107, 16.137], [-7.903, 4.163, 16.149], [-5.508, 2.815, 16.119], [-17.466, 1.45, 16.036], [-15.062, 0.094, 16.167], [-12.694, 4.16, 16.119], [-10.278, 2.813, 16.12], [-17.452, 4.156, 16.111], [-15.066, 2.814, 16.139], [-3.922, 2.811, 18.29], [-20.668, 1.461, 18.309], [-8.71, 2.811, 18.308], [-6.309, 1.462, 18.293], [-3.92, 0.102, 18.288], [-20.668, 4.159, 18.313], [-13.49, 2.808, 18.302], [-11.103, 1.46, 18.281], [-8.7, 0.104, 18.307], [-6.308, 4.166, 18.294], [-18.27, 2.799, 18.259], [-15.904, 1.459, 18.282], [-13.481, 0.102, 18.306], [-11.104, 4.165, 18.281], [-18.272, 0.104, 18.268], [-15.896, 4.16, 18.298], [-4.726, 4.165, 20.46], [-2.333, 2.811, 20.46], [-9.514, 4.165, 20.46], [-7.12, 2.811, 20.46], [-4.726, 1.457, 20.46], [-2.333, 0.103, 20.46], [-14.301, 4.165, 20.46], [-11.907, 2.811, 20.46], [-9.514, 1.457, 20.46], [-7.12, 0.103, 20.46], [-19.088, 4.165, 20.46], [-16.694, 2.811, 20.46], [-14.301, 1.457, 20.46], [-11.907, 0.103, 20.46], [-19.088, 1.457, 20.46], [-16.694, 0.103, 20.46], [-3.131, 1.457, 22.673], [-19.886, 0.103, 22.673], [-7.918, 1.457, 22.673], [-5.524, 0.103, 22.673], [-3.131, 4.165, 22.673], [-19.886, 2.811, 22.673], [-12.705, 1.457, 22.673], [-10.312, 0.103, 22.673], [-7.918, 4.165, 22.673], [-5.524, 2.811, 22.673], [-17.492, 1.457, 22.673], [-15.099, 0.103, 22.673], [-12.705, 4.165, 22.673], [-10.312, 2.811, 22.673], [-17.492, 4.165, 22.673], [-15.099, 2.811, 22.673]]}, "notes_on_the_results": {"warnings": ["The ceramic's highest atom, from which the height is taken, is one F that stands 0.68 Å higher than the top of the bare face. It needn't have risen alone."]}, "run_times": ["search of a film's placings with PET-MAD (139 atoms): 96 s on 16 vCPUs (Intel Xeon).", "r²SCAN+rVV10 relaxation of a slab, 5 runs (64 to 139 atoms): 30 to 786 s each on 16 vCPUs (AMD EPYC, Intel Xeon).", "r²SCAN+rVV10 levels of a slab (139 atoms): 126 s on 16 vCPUs (AMD EPYC)."]}